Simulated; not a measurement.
{"formula": "Ca3Y3AgTe8", "space_group": "R-3m", "property": "electric field gradients and quadrupole couplings", "method": {"name": "r²SCAN+rVV10", "program": "dft", "known_error": "In our tests on 74 crystals, 83 quadrupole couplings of various elements lay typically 10% from the measured ones, and within 25% four times in five, though small ones can be far off."}, "notes": ["The gradients are for atoms at rest. Vzz is the tensor's principal value of largest size. A coupling is the size of eQVzz/h, for the isotope's tabulated quadrupole moment Q (Stone, IAEA, INDC(NDS)-0833, 2021). A site's number counts its element's sites in the structure's order.", "Spin–orbit coupling is left out, which can move the gradients at and beside Te. In our tests it moved some heavy elements' by next to nothing, and Bi's in Bi₂Se₃ by over half.", "The remaining notes are on the crystal's structure and ground state.", "r²SCAN+rVV10 puts Cu's and Ag's filled d levels too high, so such a compound's gap is typically 0.6 to 1.1 eV too narrow, and can close."], "structure": {"cell": {"a": 8.76, "c": 21.664}, "sites": [["Ag", "3a", 0, 0, 0], ["Ca", "9d", 0.5, 0, 0.5], ["Y", "9e", 0.5, 0, 0], ["Te", "6c", 0, 0, 0.2517], ["Te", "18h", 0.164, 0.836, 0.5858]], "relaxed_in": "r²SCAN+rVV10", "starting_structure": "a calculated one from the Alexandria database"}, "values": {"sites": {"Ag": {"Vzz_1e21_V_per_m2": 0.59, "asymmetry": 0.0}, "Ca": {"Vzz_1e21_V_per_m2": 0.99, "asymmetry": 0.12, "Vzz_axis": "towards a neighbouring Te", "isotope": "43Ca", "quadrupole_coupling_size_MHz": 0.977, "highest_NQR_line_MHz": 0.209}, "Y": {"Vzz_1e21_V_per_m2": 4.3, "asymmetry": 0.14}, "Te1": {"Vzz_1e21_V_per_m2": -0.154, "asymmetry": 0.0}, "Te2": {"Vzz_1e21_V_per_m2": -9.51, "asymmetry": 0.0}}}, "ground_state": {"method": "r²SCAN+rVV10", "program": "dft", "energy_above_hull_meV_per_atom": 98, "magnetic_order": "none"}, "notes_on_the_results": {"notes": ["Among the atoms of Ca, Vzz lies along 3 different directions."]}, "run_times": {"this_property": ["r²SCAN+rVV10 single point with electric field gradients, 2 runs (15 atoms): 17 s (6×6×6 k-mesh) and 20 s (432 k-points) on 16 vCPUs (AMD EPYC)."]}}